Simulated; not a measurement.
{"reaction": "BH2Br → BH + HBr", "what": "Reductive elimination of H–Br from bromoborane, in the gas", "about": "Each species is calculated as one uncharged molecule in vacuum, in its lowest form found, whatever its form in a real solid, liquid or vapour. Molecules are chosen to fill series, and some have never been made.", "series": ["Reductive elimination of H–Br from MH2Br, in the gas", "Reductive elimination of H–X from BH2X, in the gas"], "method": {"program": "The DFT code, in Gaussian basis sets, with all electrons and scalar relativity (X2C).", "structures": "Shapes, conformers and spins were searched with the learned potential OrbMol-v2. The lowest few of each spin were then relaxed in PBE0-D3(BJ), which also gave the harmonic vibrations. That used x2c-TZVPPall on C and H, and the energies' basis on other atoms.", "energies": "Single points on those structures, each with a search for lower electronic states, in x2c-TZVPPall (quadruple zeta from K on) with added diffuse functions, and with no counterpoise correction. Open shells are unrestricted, and so is a singlet where that lowers it. Each species has the spin that is lowest in ωB97M-V, which is the main method. ωB97M(2) is a double hybrid.", "CCSD(T)": "On restricted Hartree–Fock orbitals, in x2c-TZVPPall, plus MP2's change on going to x2c-QZVPPall with added diffuse functions. Hf to Hg instead have cc-pwCVTZ-PP and cc-pwCVQZ-PP, with core potentials. The valence is correlated, with any shells just under it, and the rest is frozen. It isn't extrapolated to a complete basis.", "thermal_terms": "An ideal gas at 1 bar, of rigid rotors with PBE0-D3(BJ)'s unscaled harmonic vibrations. The entropy of modes under about 100 cm⁻¹ is damped by Grimme's formula. Only one conformer counts, so entropies and free energies of floppy molecules are rough. All the methods share these terms, and the spin–orbit shift.", "charges_and_bond_orders": "Intrinsic charges and spin populations come from the DFT code's own form of intrinsic atomic orbitals, and bond orders are Wiberg–Mayer indices in similar orbitals.", "spin_orbit_coupling": "Only degenerate radicals' first-order lowering is counted, from their PBE0 orbitals, or for a free atom from the DFT code's built-in PBE atom."}, "check_against_measurements": "This reaction counts as unchecked, as the check had too few cases like it. On 16 measured enthalpies of reductive elimination (of H2, CH4, SiH4 or a halogen, mostly from groups 13 and 14), ωB97M-V is off by a mean of 11 kJ/mol (3.7%), and passes the marks that were set beforehand.", "check_of_the_search": "Of 139 random reactions that were searched again, with 2.5 times the effort and other random starts, 0 of 263 species and 2 of 32 saddles came out over 4 kJ/mol lower. The largest fall in a barrier was 41 kJ/mol (13%). The reaction enthalpies moved by a mean of 0.1 kJ/mol (0.04%). That leaves out 1 whose repeat hadn't ended.", "doubts": ["Some of these results are doubtful; see the notes after them."], "products_less_reactants": {"enthalpy_at_298_K_kJ_per_mol": {"ωB97M-V": 428.5, "PBE0-D3(BJ)": 451.6, "r²SCAN-D4": 452.5, "ωB97M(2)": 435.2, "CCSD(T)": 413.2}, "agreement": "The 5 values agree on its sign. They span 39 kJ/mol, or 9% of ωB97M-V's.", "its_parts_kJ_per_mol": {"ωB97M-V electronic energy": 445.8, "spin–orbit shift": 0.0, "PBE0-D3(BJ) zero-point energy": -24.1, "heating to 298 K": 6.8}, "PBE0-D3(BJ)_entropy_at_298_K_J_per_mol_K": 124, "ωB97M-V_Gibbs_energy_at_1_bar_kJ_per_mol": {"298 K": 391, "500 K": 366, "700 K": 339}, "D3(BJ)_dispersion's_part_of_PBE0's_value_kJ_per_mol": 2.8}, "barrier": {"path": "One step, in the reactant's spin, in which a hydrogen moves from the centre to the ligand, which leaves. No other mechanism was searched, and one may be faster.", "search": "It's the lowest found in 16 tries with the learned potential OrbMol-v2, refined in PBE0-D3(BJ). It was followed downhill to both sides in PBE0-D3(BJ) too.", "check_against_measurements": "This reaction counts as unchecked, as the check had too few cases like it. A check on 9 measured activation energies (of β-hydride elimination from alkyls of B, Al and Ga, and of the decay of SiH4, Si2H6 and GeH4) missed its marks, as only 5 gave a saddle in PBE0. With ωB97M-V added for such saddles, 9 of the same cases give one, and ωB97M-V is off by a mean of 10 kJ/mol (6.3%), and most on Si2H6, whose saddle lies under its products. Its changes between like molecules are 83% off, and too few are clear for a verdict.", "notes": ["In enthalpy the saddle lies below the separate products, so parting those takes more than this barrier."], "from_the_separate_reactants_to_the_saddle_without_tunnelling": {"enthalpy_at_298_K_kJ_per_mol": {"ωB97M-V": 418.3, "PBE0-D3(BJ)": 430.5, "r²SCAN-D4": 431.1, "ωB97M(2)": 426.8, "CCSD(T)": 408.0}, "agreement": "The 5 values agree on its sign. They span 23 kJ/mol, or 6% of ωB97M-V's.", "its_parts_kJ_per_mol": {"ωB97M-V electronic energy": 433.8, "spin–orbit shift": 0.0, "PBE0-D3(BJ) zero-point energy": -18.1, "heating to 298 K": 2.6}, "PBE0-D3(BJ)_entropy_at_298_K_J_per_mol_K": 28, "ωB97M-V_Gibbs_energy_at_1_bar_kJ_per_mol": {"298 K": 410, "500 K": 404, "700 K": 398}, "D3(BJ)_dispersion's_part_of_PBE0's_value_kJ_per_mol": -1.0}, "saddle_in_PBE0-D3(BJ)": {"imaginary_wavenumber_cm⁻¹": 402, "breaking": [{"bond": "B–H", "length_Å": 2.399, "order": 0.04}, {"bond": "B–Br", "length_Å": 2.711, "order": 0.35}], "forming": [{"bond": "Br–H", "length_Å": 1.426, "order": 0.92}], "moving_hydrogen's_intrinsic_charge_e": 0.21, "centre's_intrinsic_charge_e": -0.18, "atoms_Å": "B 0.000 0.000 0.000; H -1.980 0.145 -1.347; H 0.023 -0.637 1.051; Br -2.600 -0.675 -0.359"}}, "rates": {"method": "Transition-state theory for this one path, with no tunnelling or recrossing. It's capped where the step or its reverse would outrun the collisions of hard spheres 5 Å across. It's the forward rate alone, in the high-pressure limit, so a small molecule at a reactor's pressure can be far slower, and a surface far faster. The rates aren't checked against measurements, and an error of 10 kJ/mol changes one 8-fold at 300 °C. The methods share their entropies, whose error can be tenfold too, and isn't in the spread.", "200 °C": {"log10_of_the_rate_per_s": {"ωB97M-V": -31.7, "PBE0-D3(BJ)": -33.2, "r²SCAN-D4": -33.3, "ωB97M(2)": -32.6, "CCSD(T)": -30.6}, "spread_across_methods_in_powers_of_ten": 2.7, "in_ωB97M-V": {"set_by": "the saddle", "ΔH_kJ_per_mol": 420, "log10_of_the_prefactor_of_exp(−ΔH/RT)_per_s": 14.6}}, "300 °C": {"log10_of_the_rate_per_s": {"ωB97M-V": -23.5, "PBE0-D3(BJ)": -24.7, "r²SCAN-D4": -24.7, "ωB97M(2)": -24.3, "CCSD(T)": -22.6}, "spread_across_methods_in_powers_of_ten": 2.1, "in_ωB97M-V": {"set_by": "the saddle", "ΔH_kJ_per_mol": 420, "log10_of_the_prefactor_of_exp(−ΔH/RT)_per_s": 14.7}}, "400 °C": {"log10_of_the_rate_per_s": {"ωB97M-V": -17.8, "PBE0-D3(BJ)": -18.7, "r²SCAN-D4": -18.8, "ωB97M(2)": -18.5, "CCSD(T)": -17.0}, "spread_across_methods_in_powers_of_ten": 1.8, "in_ωB97M-V": {"set_by": "the saddle", "ΔH_kJ_per_mol": 420, "log10_of_the_prefactor_of_exp(−ΔH/RT)_per_s": 14.8}}}, "species": [{"species": "BH2Br", "name": "bromoborane", "formula": "H2BBr", "spin": "singlet", "starts_relaxed": {"by the learned potential": 16, "by DFT, until clearly higher": 3}, "in_PBE0-D3(BJ)": {"bonds_to_the_centre": [{"ligand": "H", "count": 2, "distances_Å": {"B–H": 1.188}, "bond_order": 0.97, "relaxed_force_constant_N_per_m": 390, "ligand's_intrinsic_charge_e": 0.04}, {"ligand": "Br", "count": 1, "distances_Å": {"B–Br": 1.889}, "bond_order": 1.38, "relaxed_force_constant_N_per_m": 307, "ligand's_intrinsic_charge_e": 0.0}], "angles_degrees": {"Br–B–H": [118], "H–B–H": [124]}, "centre's_charge_e": {"intrinsic": -0.08, "Bader": 1.85}, "dipole_moment_D": 0.52, "highest_filled_level_eV": -8.2, "orbital_gap_eV": 6.2, "zero_point_energy_kJ_per_mol": 54.0, "entropy_at_298_K_J_per_mol_K": 246, "strongest_harmonic_infrared_bands_[cm⁻¹,km/mol]": [[700, 56], [965, 20], [1191, 89], [2619, 94], [2742, 69]], "atoms_Å": "B 0.000 0.000 0.000; H 0.173 0.732 -0.920; H 0.828 -0.273 0.806; Br -1.708 -0.782 0.193"}}, {"species": "BH", "name": "boron monohydride", "formula": "HB", "spin": "singlet", "spins_tried": ["singlet", "triplet"], "starts_relaxed": {"by the learned potential": 18, "by DFT, until clearly higher": 2}, "in_PBE0-D3(BJ)": {"bonds_to_the_centre": [{"ligand": "H", "count": 1, "distances_Å": {"B–H": 1.234}, "bond_order": 1.0, "relaxed_force_constant_N_per_m": 301, "ligand's_intrinsic_charge_e": 0.01}], "centre's_charge_e": {"intrinsic": -0.01, "Bader": 0.68}, "dipole_moment_D": 1.41, "highest_filled_level_eV": -6.81, "orbital_gap_eV": 4.51, "zero_point_energy_kJ_per_mol": 14.1, "entropy_at_298_K_J_per_mol_K": 172, "strongest_harmonic_infrared_bands_[cm⁻¹,km/mol]": [[2352, 261]], "atoms_Å": "B 0.000 0.000 0.000; H -0.679 0.553 0.870"}}, {"species": "HBr", "name": "hydrogen bromide", "formula": "HBr", "smiles": "Br", "spin": "singlet"}], "notes_on_the_results": {"doubts": ["The DFT code warned of BH in r²SCAN-D4 (unstable start), so that method's value is less sure.", "The DFT code warned of the saddle in r²SCAN-D4 (unstable start), so that method's value is less sure."]}, "run_times": ["search over shapes, conformers and spins, with the learned potential OrbMol-v2, 3 runs (2 to 4 atoms): 10 to 17 s each on 4 vCPUs (AMD EPYC).", "PBE0-D3(BJ) relaxations and vibrations, in the DFT code, 3 runs (2 to 4 atoms): 6 to 34 s each on 4 vCPUs (AMD EPYC).", "single points in four functionals, with PBE0's charges and bond orders, in the DFT code, 4 runs (2 to 4 atoms): 10 to 44 s each on 4 vCPUs (AMD EPYC).", "CCSD(T) in a triple-zeta basis, and MP2 in a quadruple-zeta one, in the DFT code, 4 runs (2 to 4 atoms): 3 to 10 s each on 4 vCPUs (AMD EPYC).", "search for the saddle point, with the learned potential OrbMol-v2 (4 atoms): 46 s on 4 vCPUs (AMD EPYC).", "PBE0-D3(BJ) saddle search and vibrations, in the DFT code (4 atoms): 118 s on 4 vCPUs (AMD EPYC)."]}